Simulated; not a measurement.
{"formula": "C2H3ClCuN", "space_group": "Pnma", "property": "spin–orbit splittings at the band edges", "method": {"name": "r²SCAN with spin–orbit coupling", "program": "dft", "known_error": "In our tests on 11 semiconductors with no atom heavier than tellurium, r²SCAN's split-off energies were typically 5% under the measured ones (in Carrier and Wei, arXiv:cond-mat/0403409), while its gaps are usually too narrow, and its spin splittings have had only one test against measurement (Sakano et al., arXiv:1205.3005)."}, "notes": ["The bands, and so the gap, were made self-consistent with spin–orbit coupling, with no atom moved.", "The crystal has an inversion, which with time reversal keeps every level twofold, so no band's spins are split.", "Coordinates of k are in the reciprocal axes of the conventional cell.", "The remaining notes are on the crystal's structure and ground state.", "r²SCAN binds monovalent Cu in halides too weakly against divalent Cu and the metal, by 0.3 to 0.5 eV for each Cu atom in our tests against measurement. So it makes the real CuCl, CuBr and CuI unstable, and halides with less Cu too stable.", "r²SCAN+rVV10 puts Cu's and Ag's filled d levels too high, so such a compound's gap is typically 0.6 to 1.1 eV too narrow, and can close."], "structure": {"cell": {"a": 8.479, "b": 3.805, "c": 11.948}, "sites": [["Cu", "4c", 0.1189, 0.25, 0.0618], ["C", "4c", 0.1307, 0.25, 0.3564], ["C", "4c", 0.4653, 0.25, 0.1171], ["N", "4c", 0.3329, 0.25, 0.094], ["H", "4c", 0.2009, 0.25, 0.4331], ["H", "8d", 0.1606, 0.0195, 0.3067], ["Cl", "4c", 0.0231, 0.25, 0.874]], "relaxed_in": "r²SCAN+rVV10", "starting_structure": "a measured one from the Crystallography Open Database"}, "values": {"r²SCAN_gap_without_the_coupling_eV": 2.96, "r²SCAN_gap_with_the_coupling_eV": 2.92, "valence_top_at": "Γ", "conduction_bottom_at": "zone-boundary point k = (0, 0.5, 0.5)", "valence_spin_splitting_meV": 0, "valence_spin_splitting_coefficient_α_eV_Å": 0, "conduction_spin_splitting_meV": 0, "conduction_spin_splitting_coefficient_α_eV_Å": 0}, "ground_state": {"method": "r²SCAN+rVV10", "program": "dft", "energy_above_hull_meV_per_atom": 254, "magnetic_order": "none"}, "notes_on_the_results": {"notes": ["Without the coupling, neither edge is a threefold level that lies clear of the other bands, so no split-off energy is given.", "The remaining notes are on the crystal's structure and ground state.", "Its volume ends 8% smaller than in the measured structure from which it began. The calculation leaves out thermal and zero-point expansion."]}, "run_times": {"this_property": ["r²SCAN single point (32 atoms, 24 k-points): 11 s on 4 vCPUs (AMD EPYC).", "r²SCAN single point (32 atoms, 120 k-points): 9 s on 16 vCPUs (AMD EPYC).", "r²SCAN single point with band energies, 3 runs (32 atoms, 24 k-points): from 6 s (bands at 18 k-points) to 14 s (bands at 53 k-points) on 16 vCPUs (AMD EPYC), summing to 28 s.", "r²SCAN+SOC single point with band energies (32 atoms, 24 k-points, with a search for the band edges over many further k-points): 28 s on 16 vCPUs (AMD EPYC).", "Together these used 18 vCPU-minutes."]}}